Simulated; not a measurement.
{"series": "Core levels of the products of the adsorption of GeCl4 on the close-packed faces of bare metals", "what_changes": "the metal", "about": "These values are gathered from the members' own records, and the series may have further members that aren't given here. A pair of members is compared in the methods that have both. The methods disagree on it if two put it in opposite orders, each by more than any stated margin, and it's otherwise too close to tell if one is within that margin. Signs are counted likewise. A percentage is null where the mean size is within the margin. Agreement between methods doesn't show that they're right.", "quantities": [{"quantity": "Ge 3d5/2 binding energy from the Fermi level, in eV", "methods_and_checks": ["Plane-wave PAW DFT in VASP 6.6.1, as the difference of total energies with and without a core hole, corrected on a surface for the hole's periodic images. Each functional takes the same structure, which r²SCAN+rVV10 in our DFT code relaxed, mostly from a learned potential's proposal. Each element's binding energies are tied to one measured line, so the functionals' agreement on their size shows little, and it's their changes between members that test them. The runs have a frozen core, and on our test molecules r²SCAN's 2p shifts of Al, Si, P and S were on average 6 to 7% larger than all-electron PySCF's, by up to 0.6 eV, and some metals' were off by as large a share or more. A small shift whose initial- and final-state parts nearly cancel can be off by a larger one. A member with unlike atoms of an element gives the sort that its note names. Unless the quantity names an element, that atom can be of another element from one member to the next, as the one that binds comes first. Outside metals each face has its own zero, its vacuum level, so a change of binding energy between faces includes that of their potentials, and spectra wouldn't show it as it stands. Members can differ in their site and coverage, and their own records have the known errors."], "members": [{"member": "bare Co(0001)", "note": "3d5/2 of Ge, bonded to 4 Co of the surface; its sort is unchecked against measurements", "r²SCAN": 28.43, "RPBE": 28.65, "PBEsol": 28.67}, {"member": "bare Mo(110)", "note": "3d5/2 of Ge, bonded to 4 Mo of the surface; its sort is unchecked against measurements", "r²SCAN": 27.8, "RPBE": 28.03, "PBEsol": 28.08}, {"member": "bare Ru(0001)", "note": "3d5/2 of Ge in ClGe, bonded to Cl, and to 3 Ru of the surface; its sort is unchecked against measurements", "r²SCAN": 28.88, "RPBE": 29.03, "PBEsol": 29.04}, {"member": "bare Rh(111)", "note": "3d5/2 of Ge, bonded to 3 Rh of the surface; its sort is unchecked against measurements", "r²SCAN": 28.45, "RPBE": 28.63, "PBEsol": 28.65}, {"member": "bare Ir(111)", "note": "3d5/2 of Ge in Cl3Ge, bonded to 3 Cl, and to Ir of the surface; its sort is unchecked against measurements", "r²SCAN": 30.49, "RPBE": 30.49, "PBEsol": 30.43}], "agreement": {"margin": 0.1, "all methods": {"on_each_member's_sign": {"agree": 5, "disagree": 0}, "on_each_pair's_order": {"agree": 9, "disagree": 0, "too_close_to_tell": 1}}, "RPBE against r²SCAN": {"on_each_member's_sign": {"agree": 5, "disagree": 0}, "on_each_pair's_order": {"agree": 9, "disagree": 0, "too_close_to_tell": 1}, "mean_difference": 0.156, "mean_absolute_difference_as_percent_of_the_mean_size": 0.5, "mean_absolute_difference_in_changes_between_members_as_percent_of_their_mean_size": 9.1}, "PBEsol against r²SCAN": {"on_each_member's_sign": {"agree": 5, "disagree": 0}, "on_each_pair's_order": {"agree": 9, "disagree": 0, "too_close_to_tell": 1}, "mean_difference": 0.164, "mean_absolute_difference_as_percent_of_the_mean_size": 0.7, "mean_absolute_difference_in_changes_between_members_as_percent_of_their_mean_size": 13.0}}}, {"quantity": "shift from free GeCl4's Ge bonded to 4 Cl, in eV", "methods_and_checks": ["Plane-wave PAW DFT in VASP 6.6.1, as the difference of total energies with and without a core hole, corrected on a surface for the hole's periodic images. Each functional takes the same structure, which r²SCAN+rVV10 in our DFT code relaxed, mostly from a learned potential's proposal. Each element's binding energies are tied to one measured line, so the functionals' agreement on their size shows little, and it's their changes between members that test them. The runs have a frozen core, and on our test molecules r²SCAN's 2p shifts of Al, Si, P and S were on average 6 to 7% larger than all-electron PySCF's, by up to 0.6 eV, and some metals' were off by as large a share or more. A small shift whose initial- and final-state parts nearly cancel can be off by a larger one. A member with unlike atoms of an element gives the sort that its note names. Unless the quantity names an element, that atom can be of another element from one member to the next, as the one that binds comes first. Outside metals each face has its own zero, its vacuum level, so a change of binding energy between faces includes that of their potentials, and spectra wouldn't show it as it stands. Members can differ in their site and coverage, and their own records have the known errors."], "members": [{"member": "bare Co(0001)", "note": "3d5/2 of Ge, bonded to 4 Co of the surface; counted from free GeCl4's Ge bonded to 4 Cl; its sort is unchecked against measurements", "r²SCAN": -5.97, "RPBE": -5.79, "PBEsol": -5.48}, {"member": "bare Mo(110)", "note": "3d5/2 of Ge, bonded to 4 Mo of the surface; counted from free GeCl4's Ge bonded to 4 Cl; its sort is unchecked against measurements", "r²SCAN": -6.98, "RPBE": -6.75, "PBEsol": -6.44}, {"member": "bare Ru(0001)", "note": "3d5/2 of Ge in ClGe, bonded to Cl, and to 3 Ru of the surface; counted from free GeCl4's Ge bonded to 4 Cl; its sort is unchecked against measurements", "r²SCAN": -5.49, "RPBE": -5.33, "PBEsol": -5.04}, {"member": "bare Rh(111)", "note": "3d5/2 of Ge, bonded to 3 Rh of the surface; counted from free GeCl4's Ge bonded to 4 Cl; its sort is unchecked against measurements", "r²SCAN": -5.83, "RPBE": -5.62, "PBEsol": -5.32}, {"member": "bare Ir(111)", "note": "3d5/2 of Ge in Cl3Ge, bonded to 3 Cl, and to Ir of the surface; counted from free GeCl4's Ge bonded to 4 Cl; its sort is unchecked against measurements", "r²SCAN": -3.36, "RPBE": -3.38, "PBEsol": -3.18}], "agreement": {"margin": 0.1, "all methods": {"on_each_member's_sign": {"agree": 5, "disagree": 0}, "on_each_pair's_order": {"agree": 10, "disagree": 0}}, "RPBE against r²SCAN": {"on_each_member's_sign": {"agree": 5, "disagree": 0}, "on_each_pair's_order": {"agree": 10, "disagree": 0}, "mean_difference": 0.152, "mean_absolute_difference_as_percent_of_the_mean_size": 2.9, "mean_absolute_difference_in_changes_between_members_as_percent_of_their_mean_size": 7.1}, "PBEsol against r²SCAN": {"on_each_member's_sign": {"agree": 5, "disagree": 0}, "on_each_pair's_order": {"agree": 10, "disagree": 0}, "mean_difference": 0.434, "mean_absolute_difference_as_percent_of_the_mean_size": 7.9, "mean_absolute_difference_in_changes_between_members_as_percent_of_their_mean_size": 10.1}}}, {"quantity": "Cl 2p3/2 binding energy from the Fermi level, in eV", "methods_and_checks": ["Plane-wave PAW DFT in VASP 6.6.1, as the difference of total energies with and without a core hole, corrected on a surface for the hole's periodic images. Each functional takes the same structure, which r²SCAN+rVV10 in our DFT code relaxed, mostly from a learned potential's proposal. Each element's binding energies are tied to one measured line, so the functionals' agreement on their size shows little, and it's their changes between members that test them. The runs have a frozen core, and on our test molecules r²SCAN's 2p shifts of Al, Si, P and S were on average 6 to 7% larger than all-electron PySCF's, by up to 0.6 eV, and some metals' were off by as large a share or more. A small shift whose initial- and final-state parts nearly cancel can be off by a larger one. A member with unlike atoms of an element gives the sort that its note names. Unless the quantity names an element, that atom can be of another element from one member to the next, as the one that binds comes first. Outside metals each face has its own zero, its vacuum level, so a change of binding energy between faces includes that of their potentials, and spectra wouldn't show it as it stands. Members can differ in their site and coverage, and their own records have the known errors."], "members": [{"member": "bare Co(0001)", "note": "2p3/2 of Cl, bonded to 3 Co of the surface; its sort is unchecked against measurements", "r²SCAN": 198.63, "RPBE": 198.64, "PBEsol": 198.66}, {"member": "bare Mo(110)", "note": "2p3/2 of Cl, bonded to 3 Mo of the surface; its sort is unchecked against measurements", "r²SCAN": 199.29, "RPBE": 199.33, "PBEsol": 199.37}, {"member": "bare Ru(0001)", "note": "2p3/2 of Cl, bonded to 3 Ru of the surface; its sort is unchecked against measurements", "r²SCAN": 198.78, "RPBE": 198.87, "PBEsol": 198.92}, {"member": "bare Rh(111)", "note": "2p3/2 of Cl, bonded to 3 Rh of the surface; its sort is unchecked against measurements", "r²SCAN": 198.59, "RPBE": 198.67, "PBEsol": 198.73}, {"member": "bare Ir(111)", "note": "2p3/2 of Cl, bonded to 3 Ir of the surface; its sort is unchecked against measurements", "r²SCAN": 198.76, "RPBE": 198.84, "PBEsol": 198.89}], "agreement": {"margin": 0.1, "all methods": {"on_each_member's_sign": {"agree": 5, "disagree": 0}, "on_each_pair's_order": {"agree": 8, "disagree": 0, "too_close_to_tell": 2}}, "RPBE against r²SCAN": {"on_each_member's_sign": {"agree": 5, "disagree": 0}, "on_each_pair's_order": {"agree": 8, "disagree": 0, "too_close_to_tell": 2}, "mean_difference": 0.06, "mean_absolute_difference_as_percent_of_the_mean_size": 0.0, "mean_absolute_difference_in_changes_between_members_as_percent_of_their_mean_size": 12.9}, "PBEsol against r²SCAN": {"on_each_member's_sign": {"agree": 5, "disagree": 0}, "on_each_pair's_order": {"agree": 8, "disagree": 0, "too_close_to_tell": 2}, "mean_difference": 0.104, "mean_absolute_difference_as_percent_of_the_mean_size": 0.1, "mean_absolute_difference_in_changes_between_members_as_percent_of_their_mean_size": 18.1}}}, {"quantity": "shift from free GeCl4's Cl bonded to Ge, in eV", "methods_and_checks": ["Plane-wave PAW DFT in VASP 6.6.1, as the difference of total energies with and without a core hole, corrected on a surface for the hole's periodic images. Each functional takes the same structure, which r²SCAN+rVV10 in our DFT code relaxed, mostly from a learned potential's proposal. Each element's binding energies are tied to one measured line, so the functionals' agreement on their size shows little, and it's their changes between members that test them. The runs have a frozen core, and on our test molecules r²SCAN's 2p shifts of Al, Si, P and S were on average 6 to 7% larger than all-electron PySCF's, by up to 0.6 eV, and some metals' were off by as large a share or more. A small shift whose initial- and final-state parts nearly cancel can be off by a larger one. A member with unlike atoms of an element gives the sort that its note names. Unless the quantity names an element, that atom can be of another element from one member to the next, as the one that binds comes first. Outside metals each face has its own zero, its vacuum level, so a change of binding energy between faces includes that of their potentials, and spectra wouldn't show it as it stands. Members can differ in their site and coverage, and their own records have the known errors."], "members": [{"member": "bare Co(0001)", "note": "2p3/2 of Cl, bonded to 3 Co of the surface; counted from free GeCl4's Cl bonded to Ge; its sort is unchecked against measurements", "r²SCAN": -2.88, "RPBE": -2.99, "PBEsol": -2.74}, {"member": "bare Mo(110)", "note": "2p3/2 of Cl, bonded to 3 Mo of the surface; counted from free GeCl4's Cl bonded to Ge; its sort is unchecked against measurements", "r²SCAN": -2.6, "RPBE": -2.63, "PBEsol": -2.4}, {"member": "bare Ru(0001)", "note": "2p3/2 of Cl, bonded to 3 Ru of the surface; counted from free GeCl4's Cl bonded to Ge; its sort is unchecked against measurements", "r²SCAN": -2.69, "RPBE": -2.68, "PBEsol": -2.41}, {"member": "bare Rh(111)", "note": "2p3/2 of Cl, bonded to 3 Rh of the surface; counted from free GeCl4's Cl bonded to Ge; its sort is unchecked against measurements", "r²SCAN": -2.8, "RPBE": -2.77, "PBEsol": -2.49}, {"member": "bare Ir(111)", "note": "2p3/2 of Cl, bonded to 3 Ir of the surface; counted from free GeCl4's Cl bonded to Ge; its sort is unchecked against measurements", "r²SCAN": -2.2, "RPBE": -2.22, "PBEsol": -1.97}], "agreement": {"margin": 0.1, "all methods": {"on_each_member's_sign": {"agree": 5, "disagree": 0}, "on_each_pair's_order": {"agree": 6, "disagree": 0, "too_close_to_tell": 4}}, "RPBE against r²SCAN": {"on_each_member's_sign": {"agree": 5, "disagree": 0}, "on_each_pair's_order": {"agree": 7, "disagree": 0, "too_close_to_tell": 3}, "mean_difference": -0.024, "mean_absolute_difference_as_percent_of_the_mean_size": 1.5, "mean_absolute_difference_in_changes_between_members_as_percent_of_their_mean_size": 20.5}, "PBEsol against r²SCAN": {"on_each_member's_sign": {"agree": 5, "disagree": 0}, "on_each_pair's_order": {"agree": 6, "disagree": 0, "too_close_to_tell": 4}, "mean_difference": 0.232, "mean_absolute_difference_as_percent_of_the_mean_size": 8.8, "mean_absolute_difference_in_changes_between_members_as_percent_of_their_mean_size": 26.9}}}, {"quantity": "shift from the substrate's own line, of a surface atom that the species has changed, in eV", "methods_and_checks": ["Plane-wave PAW DFT in VASP 6.6.1, as the difference of total energies with and without a core hole, corrected on a surface for the hole's periodic images. Each functional takes the same structure, which r²SCAN+rVV10 in our DFT code relaxed, mostly from a learned potential's proposal. Each element's binding energies are tied to one measured line, so the functionals' agreement on their size shows little, and it's their changes between members that test them. The runs have a frozen core, and on our test molecules r²SCAN's 2p shifts of Al, Si, P and S were on average 6 to 7% larger than all-electron PySCF's, by up to 0.6 eV, and some metals' were off by as large a share or more. A small shift whose initial- and final-state parts nearly cancel can be off by a larger one. A member with unlike atoms of an element gives the sort that its note names. Unless the quantity names an element, that atom can be of another element from one member to the next, as the one that binds comes first. Outside metals each face has its own zero, its vacuum level, so a change of binding energy between faces includes that of their potentials, and spectra wouldn't show it as it stands. Members can differ in their site and coverage, and their own records have the known errors."], "members": [{"member": "bare Co(0001)", "note": "2p3/2 of surface Co bonded to 9 Co, and to Ge of the species; its own record has a doubt; its sort is unchecked against measurements", "r²SCAN": -0.06, "RPBE": -0.11, "PBEsol": -0.13}, {"member": "bare Mo(110)", "note": "3d5/2 of surface Mo bonded to 10 Mo, and to Cl of the species; its sort is unchecked against measurements", "r²SCAN": -0.2, "RPBE": -0.21, "PBEsol": -0.2}, {"member": "bare Ru(0001)", "note": "3d5/2 of surface Ru bonded to 9 Ru, and to Ge of the species; its sort is unchecked against measurements", "r²SCAN": -0.44, "RPBE": -0.42, "PBEsol": -0.41}, {"member": "bare Rh(111)", "note": "3d5/2 of surface Rh bonded to 9 Rh, and to Ge of the species; its sort is unchecked against measurements", "r²SCAN": -0.34, "RPBE": -0.36, "PBEsol": -0.37}, {"member": "bare Ir(111)", "note": "4f7/2 of surface Ir bonded to 9 Ir, and to Ge of the species; its sort is unchecked against measurements", "r²SCAN": -0.17, "RPBE": -0.19, "PBEsol": -0.19}], "agreement": {"margin": 0.1, "all methods": {"on_each_member's_sign": {"agree": 4, "disagree": 0, "too_close_to_tell": 1}, "on_each_pair's_order": {"agree": 6, "disagree": 0, "too_close_to_tell": 4}}, "RPBE against r²SCAN": {"on_each_member's_sign": {"agree": 4, "disagree": 0, "too_close_to_tell": 1}, "on_each_pair's_order": {"agree": 6, "disagree": 0, "too_close_to_tell": 4}, "mean_difference": -0.016, "mean_absolute_difference_as_percent_of_the_mean_size": 9.9, "mean_absolute_difference_in_changes_between_members_as_percent_of_their_mean_size": 16.1}, "PBEsol against r²SCAN": {"on_each_member's_sign": {"agree": 4, "disagree": 0, "too_close_to_tell": 1}, "on_each_pair's_order": {"agree": 6, "disagree": 0, "too_close_to_tell": 4}, "mean_difference": -0.018, "mean_absolute_difference_as_percent_of_the_mean_size": 12.4, "mean_absolute_difference_in_changes_between_members_as_percent_of_their_mean_size": 24.7}}}]}